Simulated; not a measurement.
{"formula": "KLiCoCl4", "space_group": "P2_1/m", "property": "Bader charges", "method": {"name": "r²SCAN+U+rVV10 (U = 2.3 eV on Co), with Bader's analysis of the density", "program": "our DFT code", "known_error": "In our tests on over 100 crystals, our DFT code's and VASP's mean charges of an element differed by 0.01 e in the median, and by about 0.3 e at most, in perchlorates, where our DFT code's match a calculation with all the electrons."}, "notes": ["A Bader charge is not an oxidation state: in a salt it's usually smaller, and in an alloy it also counts how the atoms share the space.", "Our own script averages the atoms' charges, and gives any maximum of the density on a bond between two like atoms of a non-metal or metalloid to those atoms.", "The remaining notes are on the crystal's structure and ground state.", "In our tests on five chlorides and bromides, the gap in r²SCAN with a U was up to 1.5 eV too narrow.", "r²SCAN+U+rVV10 can choose the wrong magnetic order, or give one to a crystal that really has none."], "structure": {"cell": {"a": 6.138, "b": 6.948, "c": 8.204, "beta": 104.01}, "sites": [["K", "2e", 0.227, 0.25, 0.0744], ["Li", "2e", 0.288, 0.25, 0.6428], ["Co", "2e", 0.7959, 0.25, 0.6672], ["Cl", "2e", 0.5032, 0.25, 0.4392], ["Cl", "2e", 0.6157, 0.25, 0.883], ["Cl", "4f", 0.0508, 0.0057, 0.7227]], "relaxed_in": "r²SCAN+U+rVV10 (U = 2.3 eV on Co)", "starting_structure": "a calculated one from the Alexandria database"}, "values": {"mean_charges_e": {"K": 0.88, "Li": 0.91, "Co": 1.2, "Cl": -0.75}, "mean_basin_volumes_Å3": {"K": 21.4, "Li": 3.9, "Co": 12.6, "Cl": 32.9}}, "ground_state": {"method": "r²SCAN+U+rVV10", "program": "our DFT code", "energy_above_hull_meV_per_atom": 67, "magnetic_order": "antiferromagnetic"}, "run_times": {"this_property": ["Our DFT code, r²SCAN+U+rVV10 single point with Bader charges (14 atoms, 120 k-points, spin-polarised): 56 s on 16 vCPUs (Intel Xeon)."]}}